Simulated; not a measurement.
{"formula": "Zr4N", "space_group": "Cmce", "property": "surface energy and work function", "of": {"face": "(1 1 0)", "termination": "2 Zr, with N at 0.97 Å beneath it as cut"}, "method": {"name": "r²SCAN on a slab", "program": "dft", "known_error": "In our r²SCAN tests, work functions were 0.2 eV too low on average and up to 0.7 (37 faces of 16 crystals), and five elements' mean surface energies within 21% of measurement; compounds' are untested."}, "notes": ["The surface stress is rough: in our test on one face of a metal, it went from 0.8 to 1.9 N/m with the mesh and the thickness.", "The cut breaks 46.2 Zr–Zr (3.11 to 3.40 Å) and 5.8 Zr–N (2.24 Å) bonds per nm², for the two new faces together.", "The slab is bare and stoichiometric. A learned potential (PET-OMat) chose its cut and starting positions, from which r²SCAN relaxed it. A reconstruction may have been missed, and no other thickness was tried."], "structure": {"cell": {"a": 6.465, "b": 11.485, "c": 5.259}, "sites": [["Zr", "8e", 0.25, 0.0726, 0.25], ["Zr", "8f", 0, 0.1668, 0.77], ["N", "4a", 0, 0, 0]], "relaxed_in": "r²SCAN", "starting_structure": "a calculated one from the Alexandria database", "slab": {"atoms": 30, "thickness_A": 16.9, "surface_cell": {"a": 5.26, "b": 6.59, "gamma": 90.0}}}, "values": {"surface_energy_J_per_m2": 2.36, "work_function_eV": 3.07, "tensile_surface_stress_averaged_over_directions_N_per_m": 2.3, "outer_atoms_move_out_from_slab_middle_A": {"Zr": -0.28}}, "ground_state": {"method": "r²SCAN", "program": "dft", "energy_above_hull_meV_per_atom": 0, "magnetic_order": "none"}, "notes_on_the_results": {"notes": ["Another cut of this face gives 2.06 J/m²."]}, "run_times": {"this_property": ["The learned potential PET-OMat, first guess at the structure, which DFT may not use (10 atoms): 14 s on 4 vCPUs (AMD EPYC).", "The learned potential PET-OMat, screening and relaxations of candidate slabs, 3 runs (at most 112 atoms): from 30 s (1 face) to 6.9 min (12 faces) on 16 vCPUs (AMD EPYC), summing to 8.4 min.", "r²SCAN relaxation in a fixed cell (30 atoms, 42 k-points, cell with vacuum, 5 steps): 65 s on 4 vCPUs (Intel Xeon 6975P-C).", "r²SCAN relaxation in a fixed cell, 4 runs (cell with vacuum): from 45 s (30 atoms, 36 k-points, 5 steps) to 2.8 min (60 atoms, 25 k-points, 8 steps) on 16 vCPUs (AMD EPYC), summing to 7.5 min.", "r²SCAN single point, 2 runs: 56 s (30 atoms, 99 k-points, cell with vacuum) and 81 s (20 atoms, 588 k-points) on 4 vCPUs (AMD EPYC).", "r²SCAN single point, 7 runs: from 13 s (10 atoms, 1,053 k-points) to 2.1 min (60 atoms, 49 k-points, cell with vacuum) on 16 vCPUs (AMD EPYC), summing to 6.8 min.", "r²SCAN single point (10 atoms, 1,188 k-points): 60 s on 4 vCPUs (Intel Xeon 6975P-C).", "Together these used 6.4 vCPU-hours.", "These runs were for 5 cuts of its faces together."]}}